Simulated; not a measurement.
{"material": "amorphous Cu₆₄La₂₃Ti₁₃", "nominal_atomic_percent": {"Cu": 64.0, "La": 23.0, "Ti": 13.0}, "how_its_cells_were_made": "The learned potential PET-MAD-S 1.6 cooled 6 melts of about 100 atoms (starting temperature 1500 to 1600 K) at 12 to 13 K/ps, with its pressure corrected to DFT's, to 45% of their starting temperature, and then to 300 K in a few ps. VASP, in r²SCAN at one k-point, without spin, then relaxed each glass's atoms and volume at 0 K. So fast a quench leaves more disorder than a real glass has, and the composition may really crystallise or unmix.", "cell": "Number 4 of 6. One cell's values scatter about the glass's.", "atoms_in_the_cell": {"Cu": 65, "La": 23, "Ti": 13}, "structure": {"method": "A learned potential's quench, relaxed in r²SCAN by VASP.", "cubic_cell_side_angstrom": 12.238, "positions_angstrom": {"Cu": [[8.55, 9.28, 2.6], [9.74, 7.19, 8.21], [6.1, 10.63, 0.93], [1.01, 4.57, 1.54], [1.7, 11.34, 1.92], [5.24, 2.16, 7.3], [1.69, 1.77, 2.19], [3.81, 4.25, 7.05], [7.47, 0.46, 3.85], [1.54, 7.17, 6.8], [5.16, 0.65, 5.06], [11.1, 11.09, 7.07], [10.65, 10.22, 1.3], [9.47, 1.4, 5.14], [8.72, 1.13, 10.06], [0.5, 10.92, 11.97], [8.28, 7.63, 10.99], [7.67, 5.76, 4.65], [9.22, 4.24, 3.35], [5.78, 5.23, 10.96], [3.61, 8.74, 6.68], [4.6, 0.33, 10.97], [5.39, 3.84, 0.76], [11.75, 0.96, 5.95], [9.31, 9.64, 7.96], [6.66, 4.73, 2.66], [4.8, 9.08, 8.85], [6.21, 9.55, 7.0], [3.52, 7.55, 2.86], [7.23, 2.42, 1.71], [8.42, 5.39, 6.97], [2.03, 0.21, 9.99], [11.17, 5.85, 2.5], [9.74, 3.48, 6.2], [8.38, 9.62, 0.24], [10.75, 8.24, 3.16], [8.81, 6.74, 2.87], [12.18, 3.3, 6.72], [9.69, 11.62, 11.69], [1.76, 4.89, 5.65], [1.23, 11.45, 6.03], [6.92, 0.58, 11.98], [10.9, 3.56, 1.28], [9.4, 1.8, 2.75], [1.34, 6.13, 3.49], [10.01, 11.59, 9.12], [6.27, 1.33, 9.35], [5.56, 6.63, 3.85], [9.86, 7.71, 0.86], [2.98, 3.1, 0.71], [0.55, 0.4, 8.09], [10.38, 6.18, 10.43], [3.73, 9.91, 2.11], [5.86, 4.14, 8.64], [5.87, 7.59, 10.43], [1.38, 4.76, 8.01], [1.09, 7.52, 10.83], [11.64, 5.85, 0.18], [0.8, 0.27, 3.82], [12.2, 6.86, 8.62], [3.26, 6.76, 5.15], [7.47, 8.09, 8.59], [2.15, 0.68, 0.02], [3.08, 11.69, 4.16], [11.41, 8.65, 6.89]], "La": [[10.76, 9.03, 10.58], [3.67, 4.29, 3.46], [1.44, 9.11, 4.51], [6.26, 7.68, 1.15], [11.18, 6.08, 5.47], [5.65, 6.48, 6.78], [7.76, 12.17, 6.9], [3.37, 6.61, 9.14], [0.78, 8.24, 1.33], [7.09, 10.63, 10.11], [10.57, 11.12, 4.18], [6.97, 3.05, 5.15], [2.48, 1.88, 5.95], [8.57, 8.37, 5.56], [8.63, 5.03, 0.43], [3.62, 2.91, 10.05], [11.96, 3.05, 3.84], [5.7, 10.05, 4.08], [3.96, 11.66, 7.67], [4.66, 0.81, 1.88], [3.28, 5.95, 0.36], [1.27, 9.76, 8.57], [3.42, 9.98, 11.55]], "Ti": [[10.46, 3.26, 10.54], [10.64, 4.67, 8.39], [8.22, 3.14, 8.56], [7.91, 5.63, 9.46], [0.53, 2.65, 9.28], [0.64, 5.03, 10.48], [6.99, 2.98, 11.12], [9.32, 1.83, 0.24], [8.4, 11.83, 1.66], [11.58, 0.48, 1.3], [0.55, 2.65, 12.06], [11.64, 0.63, 10.63], [10.48, 1.76, 8.03]]}}, "density": {"method": "The volume that VASP's r²SCAN gave after the learned potential's quench.", "known_error": "Against 31 measured amorphous metals it was 3% high on average, and its root-mean-square error in a change was 9%.", "g_per_cm3": 7.2}, "resistivity": {"method": "Calculated by the Kubo–Greenwood formula, in r²SCAN without spin, by our plane-wave PAW DFT code, at 500 eV on a shifted 3×3×3 mesh. The formula's delta function is broadened to a half-width of 0.1 eV at 1/e of its height. The conductivity is averaged over the axes. The structure is VASP's relaxed one, with no thermal motion, so the temperature enters only by the Fermi function. Spin–orbit coupling, localisation beyond the cell, and a real sample's impurities, voids and surfaces are left out.", "known_error": "It narrowly missed our bar on 93 measured amorphous metals with under 40% of Mn, Fe and Co. It was about 10% low on average, and the root-mean-square error of the logarithm was 26% (32% among films), against 53% for one constant. By a split made afterwards, the 71 that are based on transition metals give 21% against 28%, with 83% of clearly different pairs in the right order, where our bar is 85%. All ten that measure over 300 µΩ cm came out at 0.4 to 0.7 of that. Only one of the 93 held nitrogen, and none was a boride or phosphide of an early transition metal.", "at_300_k_microohm_cm": 149.0, "at_other_broadenings_microohm_cm": {"0.05 eV": 162.0, "0.2 eV": 150.0, "0.4 eV": 152.0}, "notes_on_the_results": {"cautions": ["Among the checked alloys that were calculated at 100 to 200 µΩ cm, one constant did as well as this method (22%), so a small difference from another such alloy may not be real."]}}, "density_of_states": {"method": "Our sums over the same levels, in r²SCAN without spin, by our plane-wave PAW DFT code, each broadened by exp(−x²/s²) with s = 0.15 eV, and counting both spins.", "known_error": "It wasn't checked against measurements. A measured Sommerfeld coefficient is larger than the bare one, by the electrons' coupling to vibrations and spins.", "at_the_fermi_level_per_ev_and_atom": 0.73}, "run_times": ["r²SCAN ground state and Kubo–Greenwood sums in our DFT code (101 atoms): 587 s on 16 vCPUs (AMD EPYC)."]}